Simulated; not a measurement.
{"title": "A matched pair for the selective deposition of HfO₂: HfCl₄, with SiMe₃(NMe₂) as the inhibitor, on Cu(111) and on hydroxylated Si₃N₄", "precursor": "HfCl₄ [hafnium tetrachloride]", "inhibitor": "SiMe₃(NMe₂) [(dimethylamino)trimethylsilane]", "co-reactant": "H₂O [water]", "series": ["Selective deposition: HfCl₄ [hafnium tetrachloride], after each inhibitor, on two surfaces. The first is bare Cu(111), and the second is β-Si₃N₄(0001) with 6.0 OH and 6.0 NH per nm²", "Selective deposition: HfCl₄ [hafnium tetrachloride], after SiMe₃(NMe₂) [(dimethylamino)trimethylsilane], on two surfaces. The first is bare Cu(111), and the second is each member in turn"], "method": "Plane-wave PAW DFT, on periodic slabs. Learned potentials quenched any glass and proposed the poses and paths, and r²SCAN+rVV10 refined the lowest, so it gives the structures, bond lengths and charges. The other functionals' energies are single points on those structures, with hybrids only where the slab has a gap. A lower pose or path may exist, and only a few sorts of first reaction were searched. On a layer those were up to three sorts at what is left of the surface, and one attack on the inhibitor.", "known_errors": "Such calculations failed our test of whether they predict a measured selectivity. A kinetic rule, which we fixed beforehand, turned their energies into a call of growth on one surface, on the other, or with no selectivity. It was right for 22 of 50 published cases (44%), where always saying “no selectivity” is right for 25. Of the 25 selective cases it got 6 and had 3 backwards, and it called 9 of the other 25 selective. Where all the functionals agreed it was right for 19 of 38. On 24 further cases it got 11, as does that same guess. This tests the slabs, the energies and that rule together, and says nothing of any one energy's accuracy. The simpler comparisons of rates that are given here weren't tested themselves, and neither they nor the methods' agreement should be read as a forecast of whether or where a film grows. Each surface is one small, ideal patch, which is taken to stay as it is. A rate is that of the most reactive site that was found, however scarce, so a face with few such sites can seem as reactive as one with many. Steps, grain boundaries, dirt, later reactions, the precursor's decomposition in the gas and the growth of nuclei are left out, so a ratio of first steps' rates isn't a film's selectivity. This method's transition states missed our check against measurements: r²SCAN+rVV10 put 18 of 19, mostly of small molecules on silicon and metals, lower against the gas than experiments do, and was off by 0.38 eV on average (76% of their mean size, or 3.7 decades in a rate at 250 °C), and rev-vdW-DF2 by 0.30 eV (59%). A second check judged r²SCAN+rVV10's mean errors by pass marks that we fixed beforehand. Its measurements are mostly of small molecules, and its desorptions mostly of weakly bound ones, near 200 K. The 55 free-energy barriers to desorption from metals were 22% off, mostly too high, which passes, but is no better than guessing one value for all (rev-vdW-DF2 was 30% off, mostly too low, and misses). Without Au and Ag r²SCAN+rVV10's error is 32%, which would miss. The 31 on bare oxides and graphite were 18% off, which passes (rev-vdW-DF2 was 29% off, and misses). The 20 prefactors of desorption were 1.5 decades off, mostly too high, which only just passes, but is no better than guessing one value for all. The 16 free-energy barriers to a first reaction on metals were 26% off, mostly too low, which misses (rev-vdW-DF2 was 26% off, mostly too low, and misses). The 14 free-energy barriers to a layer's decomposition on metals were 51% off, mostly too high, which misses, and is no better than guessing one value for all (rev-vdW-DF2 was 50% off, and misses). The worst was four times too high, in a perfect layer that left its fragments no free site, and 3 more layers gave no value. The 10 chances that a precursor reacts at a collision were 4.2 decades off, too high in 8, which misses, and is no better than guessing one value for all (rev-vdW-DF2 was 4.0 decades off, too high in 8, and misses). About half of those references are our estimates from the dose that saturates a face, whereas the calculation is for its best site. The 12 chances that H₂ or CH₄ reacts at a collision with a metal were 1.6 decades off, too high in 12, which passes (rev-vdW-DF2 was 1.0 decades off, too high in 10, and passes). The 43 full layers' densities were 27% off, which misses. On metals the outcome was right for 42 of 43 molecules that react on heating, and 18 of 27 that leave whole, which misses. Another 5 of its slowest cases hadn't ended. No rate was checked for a precursor of Mo, Ru or Hf, on a native oxide, or for any precursor on a layer. The hydroxylated Si₃N₄ slab isn't in its lowest form. The values here count from the slab as it was prepared, unless they say otherwise.", "definitions": "Energies are electronic ones, in eV, with no zero-point term. A binding energy, a top and a reaction energy count from the surface and the molecule apart, and are negative where they lie lower. A reaction's top is its highest saddle, or what stands in for one, and its products may lie higher still. Its barrier is that top above the whole molecule's bound state, as it's given. No barrier was searched between that state and the gas or a path's start, so the desorption barrier is taken as the binding's size. A reaction's values are those of the site where its path was followed, and its product may lie lower at another. A table of the fastest reaction's rates takes each method's own fastest at each temperature. But on a layer each reaction's way in from the gas was followed too, and gives the top where it's the harder step. A layer's loss counts from the intact layer, with any co-reactant apart. It's that of one of the better-held molecules, so a weaker one may go sooner, and the last ones later. A method that has no value for it is given r²SCAN+rVV10's in the fates. Those and the uptakes are a freshly dosed layer's, before any co-reactant. A star marks what is bound to the surface, and ·H a molecule or ligand that has taken up a hydrogen.", "rates": {"about": "Rates are by transition-state theory, from each named method's energies on r²SCAN+rVV10's structures, with a value for each temperature. The spread is the range of the methods' logarithms. rev-vdW-DF2 and optB88-vdW are close kin, so their agreement shows little. Gases are ideal, with their translation, rigid rotation, symmetry number and spin. Calculated vibrations are r²SCAN+rVV10's harmonic ones, of the whole molecule and of the surface's light atoms that it engages. A small imaginary one counts as real, and any under 50 cm⁻¹ is raised to that. Vibrations from the clean face are r²SCAN+rVV10's harmonic ones for the same sort of state without the inhibitor, so they leave out any entropy that crowding takes. Estimated vibrations come from a rule of ours, which turns a gas's rigid motions into soft vibrations and is fitted to calculated ones, so their prefactors are only typical ones. On 919 calculated states, most of them outside that fit, it misses the free energy's thermal part by 12% on average (about 13-fold in a rate at 280 °C), and by far more with bulky ligands, so it's shifted to match a like calculated state where there is one. Every site is taken to cover 0.2 nm², to match the calculated one, to ignore its neighbours and to trap each molecule that strikes it while it's empty. Desorption follows from that by detailed balance. “At once” marks a constant over kT/h, about 10¹³ s⁻¹, where this theory fails and no spread is given. A reaction's rate is how fast an unreacted site is converted for good, if that were its only reaction. A product can fall back until its by-product leaves, or until a further step uses it up, which is assumed to take a second. Only the time that a site spends unreacted is counted, so a rate can exceed that step's. A layer's group that leaves as a molecule counts as lost only once it's in the gas. An H atom that splits off an arriving molecule on a metal is assumed not to return. The rate includes the wait for a molecule, so it can't exceed the collisions, and methods that all reach that limit may still differ on the barrier. Tunnelling, other conformers and a weakly bound molecule's free gliding are left out, so the spread isn't the whole error. These are single steps on an ideal face, and not rates of growth.", "celsius": [150, 250, 350], "pressures_Pa": {"precursor": 10, "inhibitor": 100, "co-reactant": 100}}, "surfaces": {"Cu(111)": {"is": "bare Cu(111)", "work_function_eV": {"r²SCAN+rVV10": 4.93}}, "hydroxylated Si₃N₄": {"is": "β-Si₃N₄(0001) with 6.0 OH and 6.0 NH per nm²", "note": "The crystal's own narrow channels run straight through the slab, to its held back. Its lowest empty level lies at its back.", "slab's_band_edges_from_the_vacuum_eV": {"r²SCAN+rVV10": {"highest_filled": -6.61, "lowest_empty": -1.92}, "HSE06-D3(BJ)": {"highest_filled": -7.25, "lowest_empty": -2.17}}}}, "precursor_on_the_clean_surfaces": {"Cu(111)": {"cell": "0.88 nm², 64 atoms before the gas, 4×4 k-points and 510 eV", "whole_molecule": {"held_by": "4 bonds between its Hf and the face's Cu and 3 bonds between its Cl and the face's Cu", "shortest_distances_Å": {"its Hf to the face's Cu": 2.51, "its Cl to the face's Cu": 2.43}, "its_most_stretched_bond": "Hf–Cl, by 8%", "bader_charge_of_the_bound_molecule_e": -0.3, "binding_energy_eV": {"r²SCAN+rVV10": -1.24, "rev-vdW-DF2": -0.72, "optB88-vdW": -0.78, "spread": "0.52 eV (42%)"}, "vibrations": "calculated", "desorption": {"log10_prefactor_per_second_at_250_C": 16.5, "log10_rate_constant_per_second": {"r²SCAN+rVV10": [3.0, 5.6, 7.4], "rev-vdW-DF2": [9.2, 10.6, 11.6], "optB88-vdW": [8.5, 10.1, 11.1], "spread": [6.2, 5.0, 4.2]}}}, "fastest_reaction_by_r²SCAN+rVV10_at_250_C": {"equation": "HfCl₄ → HfCl₃* + Cl*", "doubts": ["Some of these results are doubtful; see the notes after them."], "sort": "scission of its Hf–Cl bond", "lengths_at_its_top_Å": {"Hf–Cl, parting": 2.95}, "bader_charge_of_the_gas's_atoms_at_its_end_e": -0.21, "reaction_energy_eV": {"r²SCAN+rVV10": -1.19, "rev-vdW-DF2": -0.71, "optB88-vdW": -0.77, "spread": "0.48 eV (40%)"}, "vibrations": "calculated", "log10_prefactor_per_second_at_250_C": 12.8, "notes_on_the_results": {"doubts": ["By r²SCAN+rVV10 at 250 °C its product mostly falls back, so its rate rests on the assumed further step, and would be higher if that is quicker, as when its parts move apart on the metal or one of them desorbs."]}}}, "hydroxylated Si₃N₄": {"cell": "1.50 nm², 150 atoms before the gas, 1×1 k-points and 540 eV", "doubts": ["Some of these results are doubtful; see the notes after them."], "whole_molecule": {"held_by": "1 bond between its Hf and the face's O and 4 hydrogen bonds between its Cl and the face's H", "shortest_distances_Å": {"its Hf to the face's O": 1.94, "its Cl to the face's H": 2.16}, "its_most_stretched_bond": "Hf–Cl, by 8%", "bader_charge_of_the_bound_molecule_e": -0.16, "binding_energy_eV": {"r²SCAN+rVV10": -1.52, "rev-vdW-DF2": -1.25, "optB88-vdW": -1.51, "HSE06-D3(BJ)": -1.66, "ωB97M-V": -1.65, "spread": "0.41 eV (27%)"}, "vibrations": "calculated", "desorption": {"log10_prefactor_per_second_at_250_C": 17.3, "log10_rate_constant_per_second": {"r²SCAN+rVV10": [0.6, 3.8, 5.9], "rev-vdW-DF2": [3.7, 6.3, 8.0], "optB88-vdW": [0.6, 3.8, 6.0], "HSE06-D3(BJ)": [-1.1, 2.4, 4.8], "ωB97M-V": [-1.1, 2.4, 4.8], "spread": [4.8, 3.9, 3.2]}}}, "fastest_reaction_by_r²SCAN+rVV10_at_250_C": {"equation": "O–H* + HfCl₄ → O–HfCl₃* + HCl", "doubts": ["Some of these results are doubtful; see the notes after them."], "sort": "exchange of its Cl with the face's O–H", "lengths_at_its_top_Å": {"O–H, parting": 1.01, "H–Cl, forming": 1.93, "Hf–O, forming": 2.29}, "reaction_energy_with_the_by_product_in_the_gas_eV": {"r²SCAN+rVV10": 0.27, "rev-vdW-DF2": 0.43, "optB88-vdW": 0.24, "HSE06-D3(BJ)": 0.17, "ωB97M-V": 0.06, "spread": "0.37 eV (137%)"}, "the_same_with_the_product_settled_to_a_lower_form_which_the_rates_do_not_use_eV": {"r²SCAN+rVV10": -0.07, "rev-vdW-DF2": -0.03, "optB88-vdW": -0.2, "HSE06-D3(BJ)": -0.26, "ωB97M-V": -0.2, "spread": "0.23 eV"}, "desorption_barrier_of_the_by_product_eV": {"r²SCAN+rVV10": 0.41, "rev-vdW-DF2": 0.35, "optB88-vdW": 0.41, "HSE06-D3(BJ)": 0.4, "ωB97M-V": 0.39, "spread": "0.06 eV (15%)"}, "vibrations": "calculated", "log10_prefactor_per_second_at_250_C": 12.3, "notes_on_the_results": {"doubts": ["Another proposed path, which might be lower, came to nothing in DFT.", "A path with a saddle 0.22 eV lower was passed over, for its poorer product or its other stages."]}}, "other_reactions": [{"equation": "N–H* + HfCl₄ → N–HfCl₃* + HCl", "doubts": ["Some of these results are doubtful; see the notes after them."], "r²SCAN+rVV10": {"reaction_energy_with_the_by_product_in_the_gas_eV": 0.58, "the_same_with_the_product_settled_to_a_lower_form_which_the_rates_do_not_use_eV": 0.41}, "notes_on_the_results": {"doubts": ["Another proposed path, which might be lower, came to nothing in DFT.", "A stretch of its way has no located saddle, and a higher one may lie there."]}}], "notes_on_the_results": {"doubts": ["One of the face's protons moved to, or well towards, another atom under the bound molecule. The binding includes that, and no barrier to it was searched for."]}}}, "inhibitor_on_the_clean_surfaces": {"Cu(111)": {"cell": "0.88 nm², 64 atoms before the gas, 4×4 k-points and 510 eV", "whole_molecule": {"held_by": "no bond or hydrogen bond, going by distances", "shortest_distances_Å": {"its N to the face's Cu": 2.36}, "its_most_stretched_bond": "Si–N, by 4%", "bader_charge_of_the_bound_molecule_e": 0.0, "binding_energy_eV": {"r²SCAN+rVV10": -0.93, "rev-vdW-DF2": -0.66, "optB88-vdW": -0.81, "spread": "0.27 eV (29%)"}, "vibrations": "calculated", "desorption": {"log10_prefactor_per_second_at_250_C": 18.0, "log10_rate_constant_per_second": {"r²SCAN+rVV10": [7.8, 9.7, 11.0], "rev-vdW-DF2": [11.0, 12.4, "at once"], "optB88-vdW": [9.2, 10.9, 12.0], "spread": [3.2, 2.7, null]}}}, "fastest_reaction_by_r²SCAN+rVV10_at_250_C": {"equation": "SiMe₃(NMe₂) → C₅H₁₄NSi* + H*, by C–H scission", "doubts": ["Some of these results are doubtful; see the notes after them."], "sort": "scission of one of its C–H bonds", "lengths_at_its_top_Å": {"C–H, parting": 2.1}, "bader_charge_of_the_gas's_atoms_at_its_end_e": -0.26, "reaction_energy_eV": {"r²SCAN+rVV10": -0.37, "rev-vdW-DF2": -0.09, "optB88-vdW": -0.17, "spread": "0.28 eV (76%)"}, "vibrations": "calculated", "log10_prefactor_per_second_at_250_C": 13.2, "notes_on_the_results": {"doubts": ["By r²SCAN+rVV10 at 250 °C its H could return within a second, so its rate holds only if that H is carried off."]}}, "other_reactions": [{"equation": "SiMe₃(NMe₂) → SiMe₃* + NMe₂*", "r²SCAN+rVV10": {"reaction_energy_eV": -0.45}}]}, "hydroxylated Si₃N₄": {"cell": "1.50 nm², 150 atoms before the gas, 1×1 k-points and 540 eV", "whole_molecule": {"held_by": "1 hydrogen bond between its N and the face's H", "shortest_distances_Å": {"its N to the face's H": 1.51}, "bader_charge_of_the_bound_molecule_e": 0.13, "binding_energy_eV": {"r²SCAN+rVV10": -0.94, "rev-vdW-DF2": -0.92, "optB88-vdW": -1.1, "HSE06-D3(BJ)": -0.99, "ωB97M-V": -0.89, "spread": "0.21 eV (22%)"}, "vibrations": "calculated", "desorption": {"log10_prefactor_per_second_at_250_C": 17.7, "log10_rate_constant_per_second": {"r²SCAN+rVV10": [7.4, 9.4, 10.7], "rev-vdW-DF2": [7.6, 9.6, 10.9], "optB88-vdW": [5.5, 7.9, 9.4], "HSE06-D3(BJ)": [6.8, 8.9, 10.3], "ωB97M-V": [7.9, 9.8, 11.1], "spread": [2.4, 1.9, 1.7]}}}, "fastest_reaction_by_r²SCAN+rVV10_at_250_C": {"equation": "O–H* + SiMe₃(NMe₂) → O–SiMe₃* + HNMe₂", "doubts": ["Some of these results are doubtful; see the notes after them."], "sort": "exchange of its NMe₂ with the face's O–H", "lengths_at_its_top_Å": {"O–H, parting": 2.28, "H–N, forming": 1.01, "Si–O, forming": 1.79}, "reaction_energy_with_the_by_product_in_the_gas_eV": {"r²SCAN+rVV10": -0.99, "rev-vdW-DF2": -0.93, "optB88-vdW": -1.08, "HSE06-D3(BJ)": -1.11, "ωB97M-V": -1.05, "spread": "0.18 eV (18%)"}, "desorption_barrier_of_the_by_product_eV": {"r²SCAN+rVV10": 0.81, "rev-vdW-DF2": 0.8, "optB88-vdW": 0.91, "HSE06-D3(BJ)": 0.82, "ωB97M-V": 0.74, "spread": "0.17 eV (21%)"}, "vibrations": "calculated", "log10_prefactor_per_second_at_250_C": 10.7, "notes_on_the_results": {"doubts": ["A stretch of its way has no located saddle, and a higher one may lie there.", "One of its bonds parts where no saddle was located, so its saddle is that of another stage."]}}}}, "inhibitor_layers": {"Cu(111)": {"form": "a layer of SiC₅H₁₄N from SiMe₃(NMe₂), held by C–Cu bonds (SiMe₃(NMe₂) → SiC₅H₁₄N* + ½ H₂)", "height_Å": 6.2, "bonds_to_the_face": {"C–Cu": {"for_each_molecule": 1.5, "mean_Å": 2.17}, "N–Cu": {"for_each_molecule": 0.2, "mean_Å": 2.19}}, "share_of_the_face_hidden_from_above": 0.98, "widest_opening_from_above_Å": 0.5, "widest_opening_with_one_missing_Å": 5.2, "energy_of_adding_the_first_eV": {"r²SCAN+rVV10": -0.1, "rev-vdW-DF2": 0.21, "optB88-vdW": 0.15, "spread": "0.31 eV (310%)"}, "notes_on_the_results": {"doubts": ["By r²SCAN+rVV10 this form wouldn't be taken up in 100 s at 100 Pa and then stay for a second, between 100 and 300 °C, so the layer may not form.", "At 200 °C, with the inhibitor at 100 Pa and what it gives off at 0.1 Pa, this layer's free energy is about 2.2 eV a cell above that of the clean face, by r²SCAN+rVV10 and a lone molecule's thermal terms. So it would fill only with more of the inhibitor, or less of that gas."]}}, "hydroxylated Si₃N₄": {"form": "a layer of SiC₃H₉ from SiMe₃(NMe₂), held by Si–O bonds, in place of some of the face's H (SiMe₃(NMe₂) + H* → SiC₃H₉* + C₂H₇N)", "molecules_in_the_cell": 3, "molecules_per_nm2": 2.0, "height_Å": 3.3, "bonds_to_the_face": {"Si–O": {"for_each_molecule": 1.0, "mean_Å": 1.66}}, "share_of_the_face_hidden_from_above": 0.67, "widest_opening_from_above_Å": 1.6, "widest_opening_with_one_missing_Å": 8.0, "face's_protons_left_in_the_cell": {"N–H": 9, "O–H": 6}, "energy_of_adding_the_first_eV": {"r²SCAN+rVV10": -1.01, "rev-vdW-DF2": -0.94, "optB88-vdW": -1.08, "HSE06-D3(BJ)": -1.11, "ωB97M-V": -1.07, "spread": "0.17 eV (17%)"}, "loss_by_heat": {"equation": "C₃H₉OSi* + H* → C₃H₁₀OSi", "reaction_energy_with_the_by_product_in_the_gas_eV": {"r²SCAN+rVV10": 4.35, "rev-vdW-DF2": 4.04, "optB88-vdW": 4.3, "HSE06-D3(BJ)": 4.49, "ωB97M-V": 4.44, "spread": "0.45 eV (10%)"}, "vibrations": "calculated", "log10_rate_per_molecule_per_second": {"r²SCAN+rVV10": [-31.3, -21.7, -15.1], "rev-vdW-DF2": [-27.7, -18.7, -12.7], "optB88-vdW": [-30.7, -21.1, -14.7], "HSE06-D3(BJ)": [-33.0, -23.0, -16.3], "ωB97M-V": [-32.4, -22.6, -15.9], "spread": [5.3, 4.3, 3.6]}, "notes_on_the_results": {"doubts": ["Its energy rises all the way to its products, with no transition state."]}}, "loss_by_H₂O": {"equation": "C₃H₉Si* + H₂O → C₃H₁₀OSi + H*", "reaction_energy_with_the_by_product_in_the_gas_eV": {"r²SCAN+rVV10": 0.52, "rev-vdW-DF2": 0.52, "optB88-vdW": 0.72, "HSE06-D3(BJ)": 0.69, "ωB97M-V": 0.64, "spread": "0.20 eV (38%)"}, "vibrations": "calculated", "log10_rate_per_molecule_per_second": {"r²SCAN+rVV10": [-11.8, -9.3, -7.6], "rev-vdW-DF2": [-12.0, -9.5, -7.7], "optB88-vdW": [-12.2, -9.6, -7.8], "HSE06-D3(BJ)": [-13.6, -10.7, -8.8], "ωB97M-V": [-13.0, -10.3, -8.4], "spread": [1.8, 1.4, 1.2]}}}}, "precursor_on_a_full_layer": {"Cu(111)": "It wasn't calculated, since this layer isn't shown to stay at any of these temperatures, by any of the methods.", "hydroxylated Si₃N₄": {"cell": "1.50 nm², with 186 atoms in the slab and its layer, 1×1 k-points and a cutoff of 540 eV", "not_searched": ["The clean face's reaction N–H* + HfCl₄ → N–HfCl₃* + HCl wasn't searched here."], "whole_molecule": {"held_by": "no bond or hydrogen bond, going by distances", "shortest_distances_Å": {"its Hf to an inhibitor's H": 3.37}, "height_of_its_Hf_above_the_undisturbed_layer's_highest_heavy_atom_Å": 2.7, "bader_charge_of_the_bound_molecule_e": 0.0, "binding_energy_eV": {"r²SCAN+rVV10": -0.35, "rev-vdW-DF2": -0.25, "optB88-vdW": -0.44, "HSE06-D3(BJ)": -0.45, "ωB97M-V": -0.4, "spread": "0.20 eV (57%)"}, "vibrations": "estimated", "desorption": {"log10_rate_constant_per_second": {"r²SCAN+rVV10": ["at once", "at once", "at once"], "rev-vdW-DF2": ["at once", "at once", "at once"], "optB88-vdW": [12.6, "at once", "at once"], "HSE06-D3(BJ)": [12.5, "at once", "at once"], "ωB97M-V": ["at once", "at once", "at once"]}}}, "other_reactions": [{"equation": "O–[C₃H₉Si]* + HfCl₄ → O–HfCl₃* + [C₃H₉Si]Cl, where the inhibitor's group is in square brackets", "r²SCAN+rVV10": {"reaction_energy_with_the_by_product_in_the_gas_eV": 0.64}}]}}, "precursor_on_a_layer_with_one_molecule_missing": {"Cu(111)": "It wasn't calculated, since this layer isn't shown to stay at any of these temperatures, by any of the methods.", "hydroxylated Si₃N₄": {"cell": "1.50 nm², with 174 atoms in the slab and its layer, 1×1 k-points and a cutoff of 540 eV", "doubts": ["Some of these results are doubtful; see the notes after them."], "not_searched": ["The clean face's reaction N–H* + HfCl₄ → N–HfCl₃* + HCl wasn't searched here."], "whole_molecule": {"held_by": "bonding of its Hf to the face's O and hydrogen bonding of its Cl to the face's H", "shortest_distances_Å": {"its Cl to the face's H": 2.3, "its Hf to the face's O": 1.96}, "height_of_its_Hf_above_the_undisturbed_layer's_highest_heavy_atom_Å": -0.3, "bader_charge_of_the_bound_molecule_e": -0.17, "binding_energy_eV": {"r²SCAN+rVV10": -1.82, "rev-vdW-DF2": -1.59, "optB88-vdW": -1.9, "HSE06-D3(BJ)": -2.0, "ωB97M-V": -1.93, "spread": "0.41 eV (23%)"}, "vibrations": "estimated", "desorption": {"log10_prefactor_per_second_at_250_C": 18.0, "log10_rate_constant_per_second": {"r²SCAN+rVV10": [-3.4, 0.7, 3.5], "rev-vdW-DF2": [-0.7, 2.9, 5.3], "optB88-vdW": [-4.3, 0.0, 2.9], "HSE06-D3(BJ)": [-5.6, -1.0, 2.0], "ωB97M-V": [-4.7, -0.3, 2.6], "spread": [4.9, 3.9, 3.3]}}}, "other_reactions": [{"equation": "O–[C₃H₉Si]* + HfCl₄ → O–HfCl₃* + [C₃H₉Si]Cl, where the inhibitor's group is in square brackets", "r²SCAN+rVV10": {"reaction_energy_with_the_by_product_in_the_gas_eV": 0.4}}], "notes_on_the_results": {"doubts": ["A proton of the surface has already moved in the bound state, from which no path was searched, so a barrier from it is an upper limit, and a rate that waits on it a lower one.", "Other bonds changed too, or an inhibitor was pushed up, and the energies include that."]}}}, "comparison": {"about": "These are calculated steps on ideal slabs, and no forecast of whether or where a film grows, even where the methods agree. A rule that we built on such steps called 22 of 50 published cases of selective deposition rightly (44%), where always saying “no selectivity” gets 25. What follows comes from the same states as the rates above. The precursor's uptake is how often an empty site gains it for at least a second. Where the bound molecule stays that long, every collision is assumed to count, less any that a calculated saddle before that state turns back. Otherwise it's the collisions times the chance of its likeliest reaction that leaves its central atom there. It has a range where a product can fall back or carry that atom off, or where the whole molecule, if it ignored its neighbours, would fill most sites but leaves within a second, as the further step that uses that state up takes a second or no time. Where r²SCAN+rVV10 has a by-product leave within that second, its calculated exit is the further step, and gives no range. By our own criterion the inhibitor stays where a lone molecule takes the layer's form within 100 s at 100 Pa, and then can't return to the gas within a second. A form that loses an H to a metal, or an acidic one to a bare metallic nitride's N or a metal's adsorbed O (whose hop to the metal is assumed), stays instead unless it's over 0.2 eV uphill in free energy, with that H adsorbed or gone as H₂ at 0.1 Pa, and always where we lack the H's energy. The layer is then taken to be complete, unless heat removes one of its molecules, or takes one over the top of a scission on a metal (other than a β hydrogen's), within a second, which may only thin it, and the precursor then has no rate. Nor has it where a form that wouldn't last crosses such a top, or loses one of two fragments other than H, sooner than it returns to the gas. Otherwise, where no form stays the surface is taken to be clean, though a few molecules may still break there, and where only another form does, whose layer wasn't calculated, the precursor has no rate. A layer is full by our own cut-off on what a further molecule gains, and a missing molecule's site is as it was before the inhibitor came. Further bonds, cross-links and reactions of a molecule's leftover ligands are left out, and only a few sorts of loss were searched. A form that has given off a by-product is assumed not to return, though on a hydroxylated oxide it might, by taking a neighbouring OH's proton.", "the_inhibitor's_fate": {"Cu(111)": {"r²SCAN+rVV10": ["doesn't stay", "doesn't stay", "doesn't stay"], "rev-vdW-DF2": ["doesn't stay", "doesn't stay", "doesn't stay"], "optB88-vdW": ["doesn't stay", "doesn't stay", "doesn't stay"]}, "hydroxylated Si₃N₄": {"r²SCAN+rVV10": ["stays", "stays", "stays"], "rev-vdW-DF2": ["stays", "stays", "stays"], "optB88-vdW": ["stays", "stays", "stays"], "HSE06-D3(BJ)": ["stays", "stays", "stays"], "ωB97M-V": ["stays", "stays", "stays"]}}, "log10_of_the_precursor's_uptake_on_Cu(111)_over_that_on_hydroxylated Si₃N₄": {"without the inhibitor": {"r²SCAN+rVV10": ["-3.0 to 6.8", "-5.5 to 6.5", "-0.9 to 6.2"], "rev-vdW-DF2": ["-8.8 to 9.2", "-1.8 to 8.4", "-3.3 to 7.7"], "optB88-vdW": ["-8.1 to 6.5", "-9.6 to 6.2", "-4.6 to 6.0"], "spread": [5.8, 7.8, 3.7]}}, "at_250_C": {"the inhibitor": "By r²SCAN+rVV10, on Cu(111) the inhibitor doesn't stay, and on hydroxylated Si₃N₄ it stays. On hydroxylated Si₃N₄ one more molecule would still lower the free energy, by about 0.3 eV, so a real layer may be denser, and may block better.", "without the inhibitor": "By r²SCAN+rVV10, on Cu(111) the precursor is taken up by reacting (HfCl₄ → HfCl₃* + Cl*), at about 10^-1 s⁻¹, or at about 10^4 s⁻¹ if that product, which can fall back, is used up at once. On hydroxylated Si₃N₄ the precursor is taken up by reacting (O–H* + HfCl₄ → O–HfCl₃* + HCl), at about 10^-2 s⁻¹, or at about 10^4 s⁻¹ if the whole molecule, which fills most sites but leaves within a second, is used up at once. On hydroxylated Si₃N₄ that reaction may have an easier way than the one that is given, so the rate may be too low. Its calculated uptake is left undecided between the two by all 3 methods."}}, "run_times": {"about": "Measured hours of all the calculations that this pair draws on, most of which other records share. A card is a GPU.", "programs": ["dft", "dft", "PET-MAD-S 1.6.0", "dft-python", "simple-dftd3 1.7"], "r²SCAN+rVV10": {"core_hours": 658.36}, "rev-vdW-DF2": {"core_hours": 58.07}, "optB88-vdW": {"core_hours": 53.96}, "HSE06-D3(BJ)": {"core_hours": 3.38, "card_hours": 0.21}, "ωB97M-V": {"core_hours": 14.17, "card_hours": 0.49}, "searches, and other runs": {"core_hours": 514.03, "card_hours": 0.2}}}